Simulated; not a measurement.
{"formula": "Ca2TiVO6", "space_group": "P2_1/c", "property": "infrared spectrum", "method": {"name": "r²SCAN+U (U = 1.4 eV on Ti and 1 eV on V), from the harmonic vibrations at Γ and the Born charges, with those charges from Berry phases, and with the electronic permittivity in HSE06", "program": "dft", "known_error": "In our tests of r²SCAN on 200 measured infrared and Raman lines of 41 crystals, half of the frequencies were within 1.6% and nine in ten within 7%, soft ones worst, but no intensity was compared with a measurement; none of those tests was on a magnet."}, "notes": ["In our tests HSE06's electronic permittivity was 5% below the measured one in MnO, and 7 to 25% below PBEsol+U's in four oxides.", "By symmetry, the optical modes are 12Ag + 12Bg, seen in Raman spectra alone; and 17Au + 16Bu, seen in infrared spectra alone.", "Only a few kinds of bond are examined in naming a mode's motion, so it may also stretch others.", "The lines are at their harmonic, transverse frequencies, and a negative one is imaginary. Stability away from Γ wasn't calculated. Intensities are areas, averaged over directions and for a mole of the formula as it's written. A relative one has the largest as 100, and is null where symmetry forbids the line. Brackets give the direction of the field that is absorbed. Only the main shares of the kinetic energy are given.", "The remaining notes are on the crystal's structure and ground state.", "r²SCAN+U can choose the wrong magnetic order, or give one to a crystal that really has none.", "A U can give moments to a compound with one d electron that really has none, as it does the metal SrVO₃, and VO₂, whose ions really pair."], "caution": "Some of these results are doubtful; see the notes after them.", "values": {"infrared_active_lines": 33, "strongest_line_cm-1": null, "as_calculated_for_the_unstable_structure": {"strongest_line_cm-1": 241, "its_intensity_km_per_mol": 3978, "total_intensity_km_per_mol": 19227, "highest_polar_longitudinal_frequency_cm-1": 816, "lines": [{"frequency_cm-1": -92, "symmetry": "Bu (⊥ b)", "relative_intensity": 64, "raman_active": false, "kinetic_energy": "Ti 35%, V 32%, O 28%", "motion": "stretches Ti–O and V–O"}, {"frequency_cm-1": -92, "symmetry": "Au (∥ b)", "relative_intensity": 73, "raman_active": false, "kinetic_energy": "Ti 45%, O 31%, V 23%", "motion": "stretches Ti–O and V–O"}, {"frequency_cm-1": 137, "symmetry": "Au (∥ b)", "relative_intensity": 0, "raman_active": false, "kinetic_energy": "Ca 45%, O 36%"}, {"frequency_cm-1": 148, "symmetry": "Ag", "relative_intensity": null, "raman_active": true, "kinetic_energy": "O 83%, Ca 17%"}, {"frequency_cm-1": 153, "symmetry": "Au (∥ b)", "relative_intensity": 3, "raman_active": false, "kinetic_energy": "Ca 56%, V 29%"}, {"frequency_cm-1": 154, "symmetry": "Bu (⊥ b)", "relative_intensity": 5, "raman_active": false, "kinetic_energy": "Ca 59%, Ti 30%"}, {"frequency_cm-1": 162, "symmetry": "Au (∥ b)", "relative_intensity": 0, "raman_active": false, "kinetic_energy": "V 34%, Ca 27%, Ti 27%"}, {"frequency_cm-1": 164, "symmetry": "Ag", "relative_intensity": null, "raman_active": true, "kinetic_energy": "Ca 90%"}, {"frequency_cm-1": 171, "symmetry": "Bu (⊥ b)", "relative_intensity": 16, "raman_active": false, "kinetic_energy": "O 61%, Ca 28%"}, {"frequency_cm-1": 174, "symmetry": "Bg", "relative_intensity": null, "raman_active": true, "kinetic_energy": "Ca 68%, O 32%"}, {"frequency_cm-1": 184, "symmetry": "Bg", "relative_intensity": null, "raman_active": true, "kinetic_energy": "O 72%, Ca 28%"}, {"frequency_cm-1": 193, "symmetry": "Bg", "relative_intensity": null, "raman_active": true, "kinetic_energy": "O 95%"}, {"frequency_cm-1": 204, "symmetry": "Au (∥ b)", "relative_intensity": 31, "raman_active": false, "kinetic_energy": "Ti 33%, Ca 27%, O 21%"}, {"frequency_cm-1": 206, "symmetry": "Ag", "relative_intensity": null, "raman_active": true, "kinetic_energy": "Ca 94%"}, {"frequency_cm-1": 208, "symmetry": "Bu (⊥ b)", "relative_intensity": 53, "raman_active": false, "kinetic_energy": "O 44%, Ca 26%, V 22%"}, {"frequency_cm-1": 217, "symmetry": "Bu (⊥ b)", "relative_intensity": 2, "raman_active": false, "kinetic_energy": "Ca 53%, V 20%, Ti 19%"}, {"frequency_cm-1": 220, "symmetry": "Au (∥ b)", "relative_intensity": 15, "raman_active": false, "kinetic_energy": "O 46%, Ca 44%"}, {"frequency_cm-1": 228, "symmetry": "Bg", "relative_intensity": null, "raman_active": true, "kinetic_energy": "Ca 98%"}, {"frequency_cm-1": 230, "symmetry": "Au (∥ b)", "relative_intensity": 1, "raman_active": false, "kinetic_energy": "Ca 38%, O 30%, V 17%"}, {"frequency_cm-1": 241, "symmetry": "Bu (⊥ b)", "relative_intensity": 100, "raman_active": false, "kinetic_energy": "O 54%, Ti 24%, V 19%"}, {"frequency_cm-1": 243, "symmetry": "Bg", "relative_intensity": null, "raman_active": true, "kinetic_energy": "Ca 85%, O 15%"}, {"frequency_cm-1": 247, "symmetry": "Ag", "relative_intensity": null, "raman_active": true, "kinetic_energy": "Ca 82%, O 18%"}, {"frequency_cm-1": 264, "symmetry": "Bu (⊥ b)", "relative_intensity": 4, "raman_active": false, "kinetic_energy": "O 34%, Ca 34%, V 22%"}, {"frequency_cm-1": 278, "symmetry": "Au (∥ b)", "relative_intensity": 13, "raman_active": false, "kinetic_energy": "O 68%, Ti 21%"}, {"frequency_cm-1": 281, "symmetry": "Ag", "relative_intensity": null, "raman_active": true, "kinetic_energy": "O 91%"}, {"frequency_cm-1": 297, "symmetry": "Bu (⊥ b)", "relative_intensity": 0, "raman_active": false, "kinetic_energy": "O 79%"}, {"frequency_cm-1": 306, "symmetry": "Au (∥ b)", "relative_intensity": 4, "raman_active": false, "kinetic_energy": "O 84%"}, {"frequency_cm-1": 317, "symmetry": "Au (∥ b)", "relative_intensity": 2, "raman_active": false, "kinetic_energy": "O 76%"}, {"frequency_cm-1": 331, "symmetry": "Ag", "relative_intensity": null, "raman_active": true, "kinetic_energy": "O 94%"}, {"frequency_cm-1": 338, "symmetry": "Bu (⊥ b)", "relative_intensity": 11, "raman_active": false, "kinetic_energy": "O 80%"}, {"frequency_cm-1": 345, "symmetry": "Ag", "relative_intensity": null, "raman_active": true, "kinetic_energy": "O 97%"}, {"frequency_cm-1": 351, "symmetry": "Bg", "relative_intensity": null, "raman_active": true, "kinetic_energy": "O 93%"}, {"frequency_cm-1": 355, "symmetry": "Au (∥ b)", "relative_intensity": 6, "raman_active": false, "kinetic_energy": "O 66%"}, {"frequency_cm-1": 363, "symmetry": "Bg", "relative_intensity": null, "raman_active": true, "kinetic_energy": "O 95%"}, {"frequency_cm-1": 375, "symmetry": "Bu (⊥ b)", "relative_intensity": 0, "raman_active": false, "kinetic_energy": "O 92%"}, {"frequency_cm-1": 421, "symmetry": "Au (∥ b)", "relative_intensity": 0, "raman_active": false, "kinetic_energy": "V 52%, Ti 40%"}, {"frequency_cm-1": 421, "symmetry": "Bu (⊥ b)", "relative_intensity": 4, "raman_active": false, "kinetic_energy": "V 45%, Ti 44%"}, {"frequency_cm-1": 427, "symmetry": "Bu (⊥ b)", "relative_intensity": 7, "raman_active": false, "kinetic_energy": "V 45%, Ti 41%"}, {"frequency_cm-1": 448, "symmetry": "Bg", "relative_intensity": null, "raman_active": true, "kinetic_energy": "O 99%"}, {"frequency_cm-1": 458, "symmetry": "Ag", "relative_intensity": null, "raman_active": true, "kinetic_energy": "O 100%"}, {"frequency_cm-1": 464, "symmetry": "Ag", "relative_intensity": null, "raman_active": true, "kinetic_energy": "O 100%"}, {"frequency_cm-1": 467, "symmetry": "Au (∥ b)", "relative_intensity": 0, "raman_active": false, "kinetic_energy": "O 85%", "motion": "stretches V–O and Ti–O"}, {"frequency_cm-1": 482, "symmetry": "Au (∥ b)", "relative_intensity": 0, "raman_active": false, "kinetic_energy": "O 61%, V 19%, Ti 16%"}, {"frequency_cm-1": 488, "symmetry": "Bg", "relative_intensity": null, "raman_active": true, "kinetic_energy": "O 99%"}, {"frequency_cm-1": 489, "symmetry": "Bu (⊥ b)", "relative_intensity": 0, "raman_active": false, "kinetic_energy": "O 46%, V 24%, Ti 23%"}, {"frequency_cm-1": 509, "symmetry": "Bu (⊥ b)", "relative_intensity": 0, "raman_active": false, "kinetic_energy": "O 74%", "motion": "stretches V–O"}, {"frequency_cm-1": 510, "symmetry": "Bg", "relative_intensity": null, "raman_active": true, "kinetic_energy": "O 99%", "motion": "stretches Ti–O and V–O"}, {"frequency_cm-1": 510, "symmetry": "Ag", "relative_intensity": null, "raman_active": true, "kinetic_energy": "O 100%", "motion": "stretches Ti–O and V–O"}, {"frequency_cm-1": 524, "symmetry": "Au (∥ b)", "relative_intensity": 0, "raman_active": false, "kinetic_energy": "O 95%", "motion": "stretches V–O and Ti–O"}, {"frequency_cm-1": 538, "symmetry": "Bu (⊥ b)", "relative_intensity": 23, "raman_active": false, "kinetic_energy": "O 99%", "motion": "stretches Ti–O and V–O"}, {"frequency_cm-1": 541, "symmetry": "Au (∥ b)", "relative_intensity": 19, "raman_active": false, "kinetic_energy": "O 80%"}, {"frequency_cm-1": 549, "symmetry": "Bu (⊥ b)", "relative_intensity": 20, "raman_active": false, "kinetic_energy": "O 98%"}, {"frequency_cm-1": 556, "symmetry": "Ag", "relative_intensity": null, "raman_active": true, "kinetic_energy": "O 100%", "motion": "stretches V–O and Ti–O"}, {"frequency_cm-1": 564, "symmetry": "Au (∥ b)", "relative_intensity": 6, "raman_active": false, "kinetic_energy": "O 53%, Ti 24%, V 22%"}, {"frequency_cm-1": 708, "symmetry": "Bg", "relative_intensity": null, "raman_active": true, "kinetic_energy": "O 98%", "motion": "stretches V–O and Ti–O"}, {"frequency_cm-1": 775, "symmetry": "Bg", "relative_intensity": null, "raman_active": true, "kinetic_energy": "O 100%", "motion": "stretches Ti–O and V–O"}, {"frequency_cm-1": 806, "symmetry": "Ag", "relative_intensity": null, "raman_active": true, "kinetic_energy": "O 100%", "motion": "stretches V–O and Ti–O"}]}}, "structure": {"cell": {"a": 5.338, "b": 5.386, "c": 9.305, "beta": 124.91}, "sites": [["Ca", "4e", 0.2422, 0.0391, 0.749], ["Ti", "2a", 0, 0, 0], ["V", "2d", 0.5, 0, 0.5], ["O", "4e", 0.1687, 0.2113, 0.461], ["O", "4e", 0.2622, 0.7181, 0.4633], ["O", "4e", 0.3209, 0.0178, 0.2488]], "relaxed_in": "r²SCAN+U (U = 1.4 eV on Ti and 1 eV on V)", "starting_structure": "a calculated one from the Alexandria database"}, "ground_state": {"method": "r²SCAN+U", "program": "dft", "energy_above_hull_meV_per_atom": 7, "magnetic_order": "ferromagnetic"}, "notes_on_the_results": {"notes": ["No line or strength counts as a value, since the structure is unstable.", "The Born charges, as means over directions and each element's atoms, are 2.46 for Ca, 6.94 for Ti, 6.32 for V and −3.03 for O. A line's dipole needn't follow from the mean Born charges, since their principal values run from −5.66 to −1.70 for O.", "An imaginary frequency means that in r²SCAN+U the crystal would distort along that vibration. Moving the atoms along the vibration at 92i cm⁻¹ would lower the space group to Pc."]}, "run_times": {"this_property": ["r²SCAN+U finite-difference Γ-point phonons with their ground state (20 atoms, 200 k-points, spin-polarised): 19 min on 16 vCPUs (Intel Xeon).", "r²SCAN+U single point with Berry-phase polarisation, 31 runs (20 atoms, 245 k-points, spin-polarised): 32 s to 2.2 min each on 16 vCPUs, summing to 37 min.", "HSE06 single point (20 atoms, 36 k-points, spin-polarised): 4.5 min on 16 vCPUs (Intel Xeon).", "HSE06 DFPT permittivity and Born charges with their ground state (20 atoms, 36 k-points, further k-points of its own for the field's response, spin-polarised): 5.4 min on 32 vCPUs (AMD EPYC).", "Together these used 19 vCPU-hours."]}}